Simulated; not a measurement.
{"formula": "In2ZrF6", "space_group": "C2/m", "property": "one free layer's structure and bands, and the energy to peel it off the crystal", "method": {"name": "r²SCAN+rVV10, with HSE06 for the gap that is marked so", "program": "dft", "known_error": "In our tests its exfoliation energies lay within the wide scatter of measurements for three crystals and 35% under the one measurement for a fourth, the gaps of 11 monolayers were on average a fifth narrower than tunnelling spectra give on a substrate (which itself narrows them), and the ionisation energies of three dichalcogenides were within 0.15 eV of the usual values on a substrate, so that with the narrow gaps their affinities came out 0.4 to 0.6 eV too large, while wide-gap BN's ionisation energy was 1.5 eV too small. Those tests were all without HSE06."}, "notes": ["Here k is in the reciprocal vectors of the layer's cell.", "The layer's values leave out spin–orbit coupling.", "The layer was relaxed with about 14 Å of vacuum between its images, keeping its symmetry, and wasn't tested for distortions or unstable vibrations. Its cell is converged to about 0.3% by its stress, with any steps made between relaxations in fixed cells.", "The space group and the ground state are the bulk crystal's, as are the sizes of the errors in the later notes, though their warnings about the method hold for the layer too.", "The remaining notes are on the crystal's structure and ground state.", "The gap of a halide in r²SCAN+rVV10 is typically 25 to 35% too narrow, by our tests."], "caution": "Some of these results are doubtful; see the notes after them.", "values": {"exfoliation_energy_meV_per_Å2": 14.0, "exfoliation_energy_meV_per_atom": 40, "layer_band_gap_eV": 3.93, "layer_gap_is_direct": false, "layer_least_direct_gap_eV": 4.28, "layer_valence_top_at": "k = (0.5, −0.5)", "layer_conduction_bottom_at": "k = (0.5, 0)", "layer_band_gap_hse06_eV": 4.5, "layer_ionisation_energy_eV": 6.13, "layer_electron_affinity_eV": 2.2, "layer_magnetic_order": "none", "layer_thickness_between_outermost_nuclei_Å": 4.24, "layer_strain_when_freed_percent": {"least": -0.1, "greatest": 0.4}, "layer_spacing_in_the_crystal_Å": 6.4, "shortest_contact_between_layers_Å": 3.37}, "structure": {"free_layer": {"layer_group_in_its_standard_setting": "cmmm", "cell": {"a": 5.082, "b": 5.082, "gamma": 96.38}, "columns": ["element", "x", "y", "height_Å"], "atoms": [["In", 0.5, 0.5, -2.12], ["In", 0.5, 0.5, 2.12], ["Zr", 0.0, 0.0, 0.0], ["F", 0.1857, 0.8143, -1.421], ["F", 0.8143, 0.1857, -1.421], ["F", 0.302, 0.302, 0.0], ["F", 0.698, 0.698, 0.0], ["F", 0.1857, 0.8143, 1.421], ["F", 0.8143, 0.1857, 1.421]], "relaxed_in": "r²SCAN+rVV10"}, "bulk_crystal": {"cell": {"a": 6.785, "b": 7.546, "c": 6.791, "beta": 109.5}, "sites": [["In", "4i", 0.3603, 0, 0.6683], ["Zr", "2a", 0, 0, 0], ["F", "4i", 0.3088, 0, 0.0281], ["F", "8j", 0.0492, 0.1864, 0.2216]], "relaxed_in": "r²SCAN+rVV10", "starting_structure": "a calculated one from the Alexandria database"}}, "ground_state": {"method": "r²SCAN+rVV10", "program": "dft", "energy_above_hull_meV_per_atom": 68, "magnetic_order": "none"}, "notes_on_the_results": {"notes": ["Where the edges lie is less sure than the gap, since other valleys may come close.", "In HSE06, by the DFT code, at the same positions and without spin–orbit coupling, the layer's gap is 4.50 eV, indirect by 0.36 eV. The crystal's gap in HSE06 is 3.25 eV.", "The shortest contact between the crystal's layers is In–F, which may be partly a chemical bond, unlike those in the van der Waals crystals of our tests."]}, "run_times": {"this_property": ["r²SCAN+rVV10 single point, 8 runs (9 atoms): from 9 s (25 k-points, cell with vacuum) to 17 s (5×5×5 k-mesh) on 4 vCPUs (AMD EPYC), summing to 95 s.", "r²SCAN+rVV10 relaxation in a fixed cell, 4 runs (9 atoms, 25 k-points, cell with vacuum): from 6 s (5 steps) to 8 s (4 steps) on 16 vCPUs (AMD EPYC), summing to 28 s.", "r²SCAN+rVV10 single point with band energies (9 atoms, 25 k-points, bands at 39 k-points, cell with vacuum): 7 s on 16 vCPUs (AMD EPYC).", "r²SCAN+rVV10 single point with band energies (9 atoms, 25 k-points, bands at 24 k-points, cell with vacuum): 15 s on 4 vCPUs (AMD EPYC).", "HSE06 single point with band energies, 2 runs (9 atoms): 14 s (15 k-points, bands at 3 k-points, cell with vacuum) and 19 s (63 k-points, bands at 5 k-points) on 16 vCPUs (AMD EPYC).", "Together these used 25 vCPU-minutes."]}}